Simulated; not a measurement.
{"formula": "BaZrN2", "space_group": "I-42d", "property": "spin–orbit splittings at the band edges", "method": {"name": "r²SCAN with spin–orbit coupling", "program": "dft", "known_error": "In our tests on 11 semiconductors with no atom heavier than tellurium, r²SCAN's split-off energies were typically 5% under the measured ones (in Carrier and Wei, arXiv:cond-mat/0403409), while its gaps are usually too narrow, and its spin splittings have had only one test against measurement (Sakano et al., arXiv:1205.3005)."}, "notes": ["The bands, and so the gap, were made self-consistent with spin–orbit coupling, with no atom moved.", "Coordinates of k are in the reciprocal axes of the conventional cell.", "The remaining notes are on the crystal's structure and ground state.", "The gap in r²SCAN is typically 20 to 30% too narrow, by our tests."], "caution": "The crystal's structure or ground state is in some doubt; see the notes after the results.", "structure": {"cell": {"a": 6.004, "c": 8.625}, "sites": [["Ba", "4a", 0, 0, 0], ["Zr", "4b", 0, 0, 0.5], ["N", "8d", 0.3416, 0.25, 0.125]], "relaxed_in": "r²SCAN", "starting_structure": "a calculated one from the Alexandria database"}, "values": {"r²SCAN_gap_without_the_coupling_eV": 2.65, "r²SCAN_gap_with_the_coupling_eV": 2.59, "valence_top_at": "Γ", "conduction_bottom_at": "near k = (0.73, 0, 0)", "valence_spin_splitting_meV": 0, "valence_spin_splitting_coefficient_α_eV_Å": "under 0.05", "conduction_spin_splitting_meV": 14}, "measured": ["Measured on BaZrN2 (P4/nmm): band gap 1.97 eV (polycrystal, optical absorption edge)."], "ground_state": {"method": "r²SCAN", "program": "dft", "energy_above_hull_meV_per_atom": 83, "magnetic_order": "none"}, "notes_on_the_results": {"notes": ["Without the coupling, neither edge is a threefold level that lies clear of the other bands, so no split-off energy is given.", "Spins at the valence edge: the band's two branches lie within 1 meV of each other. Near Γ they have no splitting that is linear in k, or one with a coefficient under 0.05 eV Å. The fit gives about 0.012, which is too small to be resolved here.", "Spins at the conduction edge: the band's two branches lie 14 meV apart. The edge is a valley away from the k-points at which time reversal makes them meet, so it has no linear coefficient.", "The remaining notes are on the crystal's structure and ground state.", "The crystal lies 83 meV per atom above another structure of this formula, one from the Materials Project in space group P4/nmm."]}, "run_times": {"this_property": ["r²SCAN+SOC single point with band energies (8 atoms, 75 k-points, with a search for the band edges over many further k-points): 22 s on 16 vCPUs (Intel Xeon)."]}}